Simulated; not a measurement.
{"formula": "Ca2Rh5Ga2Sn", "space_group": "P4/mbm", "property": "orbital make-up of the electronic states", "method": {"name": "r²SCAN, with Löwdin's projections of the states", "program": "our DFT code", "known_error": "In our tests on 61 crystals, our DFT code and VASP agreed within 0.05 eV on a centre and 1 point on a share nine times in ten, but another choice of orbitals often changes a share by 10 to 60% of itself, and typically moves a centre by 0.1 eV, or by 0.3 for an early metal's d and 0.7 for a metal's p."}, "notes": ["Our DFT code projects the states on free atoms' orbitals, made orthogonal by Löwdin's method, and our own script averages over energy, so counts and shares are approximate.", "A shell's centre is the mean energy of the middle 80% of its filled states, over all its element's atoms, and its marks are the means around their 10% and 90% points. Its count includes its share of the bonds, so a formally empty shell has one too.", "Energies are from the Fermi level, and states are counted down to −12 eV, or −17 for Ga 4s, Ga 4p, Sn 5s and Sn 5p. A shell may have gaps between its marks, so its centre is a mean and needn't be a level. Weight in a distant band can pull a mark far out, and the centre too.", "Densities of states are of both spins, and are converged to about 5%, except beside narrow peaks and in dips. Those at the Fermi level are averaged over about 0.1 eV, so beside a steep edge they take in its tail.", "The rest of the states lies in shells that aren't named, such as most elements' outer s, or in no orbital, as between the atoms. Most metals' empty p shells aren't projected on, so their neighbours' counts and shares take in part of that weight.", "The empty d shell of Ca is projected on for the shares, and not for the counts.", "The d shell of Ca is wide enough to take in part of the neighbours' states, so its weight at the Fermi level can be too high.", "These states are calculated without spin–orbit coupling, which would split Sn 5p."], "structure": {"cell": {"a": 10.184, "c": 3.285}, "sites": [["Ca", "4g", 0.1731, 0.6731, 0], ["Rh", "2c", 0, 0.5, 0.5], ["Rh", "8j", 0.0654, 0.2037, 0.5], ["Ga", "4g", 0.3736, 0.8736, 0], ["Sn", "2a", 0, 0, 0]], "relaxed_in": "r²SCAN", "starting_structure": "a calculated one from the Alexandria database"}, "values": {"filled_shells": {"Rh 4d": {"electrons_per_atom": 8.6, "centre_eV": -2.26, "lower_mark_eV": -4.0, "upper_mark_eV": -1.0}, "Ga 4s": {"electrons_per_atom": 1.2, "centre_eV": -7.26, "lower_mark_eV": -8.5, "upper_mark_eV": -3.7}, "Ga 4p": {"electrons_per_atom": 2.2, "centre_eV": -3.31, "lower_mark_eV": -5.5, "upper_mark_eV": -1.0}, "Sn 5s": {"electrons_per_atom": 1.3, "centre_eV": -8.25, "lower_mark_eV": -9.7, "upper_mark_eV": -5.0}, "Sn 5p": {"electrons_per_atom": 2.7, "centre_eV": -3.53, "lower_mark_eV": -5.9, "upper_mark_eV": -1.0}}, "states_at_the_fermi_level_per_eV_per_atom": 0.31, "mean_states_per_eV_per_atom_in_ranges_from_the_fermi_level": {"−1.5 to 0 eV": 0.83, "−0.3 to 0 eV": 0.33, "0 to 0.3 eV": 0.42, "0 to 1.5 eV": 0.36}, "shares_at_the_fermi_level_percent": {"Rh 4d": 61, "Ga 4p": 12, "Ca 3d": 8, "Sn 5p": 7, "Ga 4s": 1, "the rest": 11}, "states_at_the_fermi_level_per_eV_per_atom_of_its_element": {"Ca 3d": 0.13, "Rh 4d": 0.37, "Ga 4s": 0.009, "Ga 4p": 0.19, "Sn 5s": 0.005, "Sn 5p": 0.22}}, "ground_state": {"method": "r²SCAN", "program": "our DFT code", "energy_above_hull_meV_per_atom": 0, "magnetic_order": "none"}, "notes_on_the_results": {"notes": ["Within 1.5 eV of the Fermi level the density of states, per eV and atom and averaged over about 0.1 eV, is highest (2.01) at the lower end of that range. Within 1.5 eV of the Fermi level it is lowest (0.26) at +0.70 eV."]}, "run_times": {"this_property": ["Our DFT code, r²SCAN single point with density of states, 2 runs (20 atoms, 176 k-points, 980-point k-mesh for the density of states): 37 to 91 s each on 16 vCPUs.", "Of these, the runs added for the analysis of the shells (methods run: r²SCAN) used 9.9 vCPU-minutes.", "Of these, the runs added for the analysis of the Fermi level (methods run: r²SCAN) used 24 vCPU-minutes.", "A calculation may also rest on runs that weren't added for it."]}}